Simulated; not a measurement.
{"formula": "CuNi2Ti3(PO4)6", "space_group": "P1", "property": "relaxed structure and formation energy", "method": {"name": "r²SCAN+U (U = 2.4 eV on Ni and 1.4 eV on Ti)", "program": "dft", "known_error": "On oxides and halides with a U in our tests, it missed measured formation enthalpies by 0.03 eV per atom and volumes by 1% on average. Its competing phases and elements may have used any of our builds. Put on one zero, their energies agreed within 0.13 meV per atom in nine of ten, but about one magnetic run in fifty ended in another state."}, "notes": ["A learned potential took the relaxation's first steps, and DFT finished it. No distortion of lower symmetry was looked for, except any that an order of spins or orbitals brings, so the crystal may be unstable against one.", "The hull is built from a list of measured and predicted phases of these elements, in the same method. Most of those were relaxed by a learned potential and then loosely by DFT, which in a few left the potential's cell as it was.", "The energies of the metals with a U, and of O₂, F₂ and Cl₂, each have a shift that is fitted to measured formation enthalpies.", "A label such as Ni1 counts that element's sites, in the structure's order.", "The formation energy is relative to fcc Cu, Ni's fitted energy, Ti's fitted energy, black P (measured enthalpies usually start from red P or else from white P, which lies higher) and O₂'s fitted energy.", "r²SCAN binds monovalent Cu in oxides too weakly against divalent Cu and the metal, by about 0.1 eV for each Cu atom in our test against measurement. So it makes Cu₂O unstable against CuO and Cu, though the real one is stable.", "Its gap is called direct or indirect in the zone of the magnetic cell, which is twice as large as the crystal's primitive cell and folds its bands.", "r²SCAN+U can choose the wrong magnetic order, or give one to a crystal that really has none."], "caution": "Some of these results are doubtful; see the notes after them.", "structure": {"cell": {"a": 8.345, "b": 8.369, "c": 8.442, "alpha": 61.26, "beta": 60.98, "gamma": 61.72}, "sites": [["Cu", "1a", 0, 0, 0], ["Ni", "1a", 0.3601, 0.3623, 0.3518], ["Ni", "1a", 0.8621, 0.866, 0.8516], ["Ti", "1a", 0.2132, 0.2174, 0.2036], ["Ti", "1a", 0.5059, 0.5058, 0.494], ["Ti", "1a", 0.7164, 0.7197, 0.708], ["P", "1a", 0.1075, 0.8101, 0.396], ["P", "1a", 0.3138, 0.6095, 0.8956], ["P", "1a", 0.3994, 0.1083, 0.806], ["P", "1a", 0.6102, 0.9114, 0.3053], ["P", "1a", 0.8097, 0.4067, 0.0946], ["P", "1a", 0.9053, 0.317, 0.5968], ["O", "1a", 0.0463, 0.831, 0.2475], ["O", "1a", 0.1057, 0.3051, 0.4372], ["O", "1a", 0.1213, 0.7611, 0.8929], ["O", "1a", 0.1769, 0.9772, 0.3423], ["O", "1a", 0.2414, 0.0451, 0.843], ["O", "1a", 0.2679, 0.6124, 0.4278], ["O", "1a", 0.3011, 0.4502, 0.0936], ["O", "1a", 0.3555, 0.1783, 0.9667], ["O", "1a", 0.3851, 0.5241, 0.7386], ["O", "1a", 0.4267, 0.2683, 0.607], ["O", "1a", 0.4496, 0.1081, 0.2904], ["O", "1a", 0.4748, 0.6806, 0.8527], ["O", "1a", 0.5303, 0.7532, 0.3608], ["O", "1a", 0.5993, 0.9503, 0.7962], ["O", "1a", 0.6115, 0.4322, 0.2595], ["O", "1a", 0.6717, 0.8671, 0.4704], ["O", "1a", 0.7531, 0.3794, 0.5082], ["O", "1a", 0.7712, 0.9137, 0.1125], ["O", "1a", 0.8026, 0.6083, 0.9384], ["O", "1a", 0.8353, 0.2588, 0.0284], ["O", "1a", 0.8569, 0.4828, 0.6622], ["O", "1a", 0.9028, 0.1252, 0.7505], ["O", "1a", 0.9469, 0.8074, 0.595], ["O", "1a", 0.9767, 0.3547, 0.1621]], "relaxed_in": "r²SCAN+U (U = 2.4 eV on Ni and 1.4 eV on Ti)", "before_relaxation": {"source": "a calculated one from the Materials Project", "space_group": "R3", "cell": {"a": 8.624, "c": 20.541}, "sites": [["Cu", "3a", 0, 0, 0], ["Ni", "3a", 0, 0, 0.1417], ["Ni", "3a", 0, 0, 0.6432], ["Ti", "3a", 0, 0, 0.2868], ["Ti", "3a", 0, 0, 0.4996], ["Ti", "3a", 0, 0, 0.7895], ["P", "9b", 0.0005, 0.704, 0.8963], ["P", "9b", 0.0007, 0.2966, 0.3942], ["O", "9b", 0.0047, 0.7963, 0.9585], ["O", "9b", 0.0091, 0.8325, 0.5664], ["O", "9b", 0.0191, 0.1881, 0.0726], ["O", "9b", 0.0212, 0.1982, 0.4539], ["O", "9b", 0.1469, 0.4737, 0], ["O", "9b", 0.148, 0.6732, 0.5018], ["O", "9b", 0.1684, 0.682, 0.8851], ["O", "9b", 0.1717, 0.4844, 0.3856]]}}, "values": {"formation_energy_eV_per_atom": -2.471, "energy_above_hull_meV_per_atom": 37, "band_gap_eV": 1.01, "gap_is_direct": false, "least_direct_gap_eV": 1.03, "density_g_per_cm3": 3.46, "volume_Å3_per_atom": 11.92, "magnetic_order": "antiferromagnetic", "kind_of_order_is_decided_in_this_method": true, "net_moment_μB_per_formula_unit": 0.0, "dimensions_of_bonding": 3, "is_polar": true, "nearest_neighbours_Å": {"P–O": 1.48, "Ti–O": 1.85, "Cu–O": 1.9, "Ni–O": 2.05}, "neighbours": {"Cu": "6 O at 1.90 to 2.22 Å [CuO₆ octahedron, uneven bonds, angles 76 to 106°]", "Ni1 and Ni2": "6 O at 2.05 to 2.18 Å", "Ti1 and Ti3": "6 O at 1.86 to 2.08 Å [TiO₆ octahedron, uneven bonds, angles 76 to 98°]", "Ti2": "6 O at 1.85 to 2.03 Å [TiO₆ octahedron, angles 79 to 98°]", "P1, P2, P3, P4, P5 and P6": "4 O at 1.48 to 1.56 Å", "O1, O5 and O20": "1 P at 1.48 to 1.49 Å and 1 Cu at 1.90 to 2.00 Å (P–O–Cu 145 to 151°)", "O2, O6, O7, O10, O11, O14, O15, O19 and O23": "1 P at 1.55 to 1.56 Å, 1 Ti at 1.99 to 2.08 Å and 1 Ni at 2.10 to 2.18 Å", "O3, O18 and O22": "1 P at 1.50 to 1.53 Å, 1 Ni at 2.05 to 2.13 Å and 1 Cu at 1.99 to 2.22 Å", "O4, O8, O9, O12, O13, O16, O17, O21 and O24": "1 P at 1.53 to 1.55 Å and 1 Ti at 1.85 to 1.90 Å (P–O–Ti 152 to 158°)"}, "shortest_distances_of_other_pairs_Å": {"Cu–Ni": 2.85, "Ni–Ti": 2.92}, "lowest_mixture_of_other_formulas": [{"formula": "NiTi2O2(PO4)2", "space_group": "P2_1/c", "share_of_atoms": 0.417, "formation_energy_eV_per_atom": -2.706, "structure_is_from": "the Materials Project"}, {"formula": "CuNiP2O7", "space_group": "P-1", "share_of_atoms": 0.306, "formation_energy_eV_per_atom": -2.01, "structure_is_by_analogy": true}, {"formula": "TiP2O7", "space_group": "P2_1/c", "share_of_atoms": 0.278, "formation_energy_eV_per_atom": -2.761, "structure_is_by_analogy": true}], "energy_above_that_mixture_meV_per_atom": 37}, "notes_on_the_results": {"notes": ["The crystal's relaxation began in space group R3 with 36 atoms in the primitive cell, and didn't keep that symmetry.", "Through its 6 O, Cu shares a face with 1 Ni, and corners with 6 P. Through its 6 O, Ni1 shares faces with 2 Ti, and corners with 6 P. Through its 6 O, Ni2 shares faces with 1 Cu and 1 Ti, and corners with 6 P. Through its 6 O, each Ti shares a face with 1 Ni, and corners with 6 P. Through its 4 O, each P shares corners with 1 Cu, 2 Ni and 3 Ti.", "No other structure of this formula was found to lie lower.", "Occupations of the d shells' natural orbitals, out of 1 for each spin, with U = 2.4 eV on Ni and 1.4 eV on Ti: Ni2, majority 1.00 × 4, 0.99 and minority 1.00 × 2, 0.99, 0.11, 0.10; Ni1, majority 1.00 × 4, 0.99 and minority 1.00 × 2, 0.99, 0.11, 0.10; Ti3, 0.28, 0.27, 0.18, 0.17, 0.14 in both spins; Ti2, 0.28, 0.27, 0.18, 0.17, 0.14 in both spins. Other sites are left out.", "The crystal has moments on Cu, which has no U, and in our tests on such compounds the gap in r²SCAN+U was typically a third of HSE06's."]}, "run_times": {"relaxation_and_ground_state": ["The learned potential PET-OMat, first guess at the structure, which DFT may not use (36 atoms): 11 s on 4 vCPUs (AMD EPYC).", "r²SCAN+U single point, 12 runs (spin-polarised): from 30 s (36 atoms, 4×4×4 k-mesh, light settings) to 2.9 min (36 atoms, 6×6×6 k-mesh) on 16 vCPUs (AMD EPYC), summing to 15 min.", "r²SCAN+U search for the lowest filling of the orbitals (36 atoms, 9 k-points, spin-polarised, light settings): 2.7 min on 4 vCPUs (AMD EPYC).", "r²SCAN+U relaxation (36 atoms, 98 k-points, spin-polarised, 9 steps): 7.8 min on 16 vCPUs (AMD EPYC).", "r²SCAN+U single point, 22 runs: from 13 s (36 atoms, 4×4×4 k-mesh, light settings) to 3.5 min (72 atoms, 60 k-points, spin-polarised) on 16 vCPUs (AMD EPYC), summing to 36 min.", "r²SCAN+U relaxation, 2 runs (spin-polarised): 3.0 min (36 atoms, 48 k-points, 11 steps) and 4.6 min (72 atoms, 24 k-points, 7 steps) on 16 vCPUs (AMD EPYC).", "r²SCAN+U single point with band energies, 2 runs (72 atoms, 60 k-points, spin-polarised): 5.1 min (bands at 60 k-points) and 5.3 min (bands at 37 k-points) on 16 vCPUs (AMD EPYC).", "Together these used 21 vCPU-hours."]}}